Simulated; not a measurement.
{"formula": "CH3CoNa3O7P2", "space_group": "P2_1/m", "property": "effective masses", "method": {"name": "r²SCAN+rVV10 without spin–orbit coupling or phonons, as the bare bands' conductivity masses, averaged over each edge's carriers at 300 K", "program": "The DFT code and BoltzTraP2 26.3.1", "known_error": "We have no test on magnets or on bands as narrow as its electrons' and holes', whose masses depend strongly on the functional, and whose real carriers often hop as small polarons."}, "notes": ["A carrier's mass is the harmonic mean over directions.", "The distance to the next band is the least at one k-point, among the states within 0.1 eV of the edge.", "The moments are held in their order, which a real crystal may have lost at 300 K. Another order, even of nearly the same energy, can halve or double a heavy mass.", "Values are capped at 50 mₑ. A heavier mass is only rough, and the interpolation's noise can make it far too light.", "Coordinates of k are in the reciprocal axes of the conventional cell.", "The remaining notes are on the crystal's structure and ground state.", "Without a U, the gap in r²SCAN+rVV10 of a compound with moments on an open d shell can be several times too narrow.", "r²SCAN+rVV10 can choose the wrong magnetic order, or give one to a crystal that really has none."], "caution": "Some of these results are doubtful; see the notes after them.", "structure": {"cell": {"a": 7.588, "b": 7.291, "c": 7.862, "beta": 117.97}, "sites": [["Na", "2e", 0.382, 0.25, 0.2731], ["Na", "4f", 0.2005, 0.002, 0.4731], ["Co", "2a", 0, 0, 0], ["H", "2e", 0.121, 0.25, 0.8796], ["H", "4f", 0.4738, 0.13, 0.9545], ["C", "2e", 0.5645, 0.25, 0.9637], ["P", "2e", 0.6032, 0.25, 0.7536], ["P", "2e", 0.7851, 0.25, 0.1979], ["O", "2e", 0.1035, 0.25, -0.0066], ["O", "2e", 0.3977, 0.25, 0.5763], ["O", "2e", 0.7068, 0.25, 0.3456], ["O", "4f", 0.095, 0.5748, 0.7827], ["O", "4f", 0.2826, 0.5733, 0.2381]], "relaxed_in": "r²SCAN+rVV10", "starting_structure": "a measured one from the Crystallography Open Database"}, "values": {"electron_mass_mₑ": "over 50", "electron_masses_by_direction_mₑ": {"along b": 28, "along a": "over 50", "normal to the ab plane": "over 50"}, "electron_density_of_states_mass_mₑ": 22, "effective_density_of_conduction_states_at_300_K_per_cm3": 2.7e+21, "conduction_bottom_at": "zone-boundary point k = (0, 0.5, 0.5)", "distance_to_the_next_conduction_band_of_its_spin_eV": 0.83, "hole_mass_mₑ": 26, "hole_masses_by_direction_mₑ": {"along b": 8.9, "at 3° from a": "over 50", "at 3° from the normal to the ab plane": "over 50"}, "hole_density_of_states_mass_mₑ": 19, "effective_density_of_valence_states_at_300_K_per_cm3": 2e+21, "valence_top_at": "zone-boundary point k = (0.5, 0, −0.5)", "distance_to_the_next_valence_band_of_its_spin_eV": 0.11}, "ground_state": {"method": "r²SCAN+rVV10", "program": "dft", "energy_above_hull_meV_per_atom": 74, "magnetic_order": "antiferromagnetic"}, "notes_on_the_results": {"notes": ["Electrons, whose edge lies at the zone-boundary point k = (0, 0.5, 0.5): 28.2 mₑ along b, 1200 along a and 19000 normal to the ab plane, with a harmonic mean of 83. Their density-of-states mass, with all bands and valleys, is 22.4 mₑ. At the edge's own wavevector, the next band of its spin lies 1.18 eV higher. Among the states within 0.1 eV of the edge, that vertical distance falls to about 0.83 eV.", "Holes, whose edge lies at the zone-boundary point k = (0.5, 0, −0.5): 8.86 mₑ along b, 1500 at 3° from a and 6500 at 3° from the normal to the ab plane, with a harmonic mean of 26.4. Their density-of-states mass, with all bands and valleys, is 18.7 mₑ. At the edge's own wavevector, the next band of its spin lies 0.13 eV lower. Among the states within 0.1 eV of the edge, that vertical distance falls to about 0.11 eV.", "HSE06 puts the conduction bottom at Γ, so the electrons' masses may differ from these.", "HSE06 puts the valence top at Γ, so the holes' masses may differ from these.", "The gap of these bands, 1.78 eV, is well under HSE06's, 4.70, but HSE06 can overstate the gaps of such compounds, so either may be the nearer."]}, "run_times": {"this_property": ["r²SCAN+rVV10 single point with band energies, 4 runs (34 atoms, 5×5×5 k-mesh, spin-polarised): from 66 s (bands at 40 k-points) to 2.4 min (bands at 320 k-points) on 16 vCPUs (AMD EPYC), summing to 6.5 min.", "BoltzTraP2, band interpolation and Boltzmann transport (34 atoms, 6 bands, 74 irreducible k-points): 4 s on 4 vCPUs (AMD EPYC).", "Together these used 1.7 vCPU-hours."]}}